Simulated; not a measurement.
{"formula": "CoNi3", "space_group": "I4/mmm", "property": "optical response and colour of a metal", "method": {"name": "r²SCAN", "program": "dft", "known_error": "In our tests on 21 metals, its reflectance near 633 nm missed the measured one by 4 percentage points in the median, but by 19 to 28 in copper, TiN and AuAl₂, and in an earlier test by 38 in VN."}, "notes": ["The spectrum is that of independent particles, without local fields or spin–orbit coupling. The free electrons' damping isn't calculated, but taken as 0.1 eV. The transitions between bands are smeared by 0.1 eV, and their lifetimes, which would smooth peaks and dips, are left out.", "A reflectance is a flat surface's at normal incidence, and the colour is that of its mirror reflection in daylight. They and ε are means over polarisations. The film is free-standing and has that mean ε, and the sunlight is AM1.5G. The sphere is far smaller than the wavelength, and a value for a range is a mean over photon energy.", "These are the figures of the magnetic order that is given, and can change much with that order. The plasma energy and colour can be far off if the moments are false.", "The lowest plasmon is taken as the first energy at which ε₁ rises through zero with an ε₂ under 2, or under 5 if that zero is sharp. The strongest peak of energy loss can lie far higher. Over 8 eV ε₁ often grazes zero, so the plasmon can be many eV wide, and another zero could have counted. Its energy hasn't been tested against measurement.", "The remaining notes are on the crystal's structure and ground state.", "r²SCAN puts the magnetic metals Cr, Fe and Co too low in energy beside many of their compounds, so one that has been made can seem unstable, most of all where that element is among its competing phases.", "r²SCAN can give a metal moments that are too large, or that the real one lacks, and can choose the wrong order."], "structure": {"cell": {"a": 3.464, "c": 14.118}, "sites": [["Co", "4e", 0, 0, 0.1269], ["Ni", "4c", 0, 0.5, 0], ["Ni", "4d", 0, 0.5, 0.25], ["Ni", "4e", 0, 0, 0.3768]], "relaxed_in": "r²SCAN", "starting_structure": "a calculated one from the Alexandria database"}, "values": {"unscreened_plasma_energy_of_free_electrons_eV": 6.83, "least_unscreened_plasma_energy_over_polarisations_eV": 6.41, "polarisation_of_plasmon_and_onset": "none, as they are those of the mean ε", "lowest_plasmon_eV": 11.54, "interband_onset_eV": null, "reflectance_percent": {"450 nm": 67, "550 nm": 67, "633 nm": 67, "650 nm": 67}, "permittivity_at_633_nm": {"ε1": -12, "ε2": 26}, "interband_ε2": {"0.5 eV": 53, "0.75 eV": 54, "1 eV": 32, "1.25 eV": 28, "1.5 eV": 28, "2 eV": 25, "3 eV": 13, "5 eV": 3.8}, "plasmonic_quality_−ε1/ε2_at_633_nm": 0.46, "colour_CIELAB": {"L*": 86, "a*": 0, "b*": 0, "C*": 0}, "sunlight_absorbed_by_an_opaque_piece_percent": 28, "daylight_through_a_10_nm_film_percent": 17, "width_of_hyperbolic_range_eV": 0.0, "absorption_of_a_small_sphere_in_water_um2_per_um3": {"400 to 700 nm": 12, "700 to 1350 nm": 3.8}, "mean_interband_ε2_from_800_to_2500_nm": 38}, "ground_state": {"method": "r²SCAN", "program": "dft", "energy_above_hull_meV_per_atom": 22, "magnetic_order": "ferromagnetic"}, "notes_on_the_results": {"notes": ["The free electrons' plasma energy is 6.83 eV (7.0 across c and 6.4 along c). The mean ε₁ first rises through zero at 5.88 eV, but with an ε₂ of 4.5 that is too damped to count as a plasmon. With such a loss a zero counts only if its width is under a fifth of its energy, and this one's width is 3.36 eV. The lowest zero that is sharp, or has little loss, is the plasmon at 11.54 eV.", "Up to 8 eV, the mean ε₂ of the transitions between bands has a local peak of 6.8 at 6.5 eV. It is already over 1 at 0.3 eV, the lowest energy that is looked at, so no onset is given. A clear window, in which it stays under 1 just above the plasmon, is looked for only where the plasmon lies under 5 eV.", "At 633 nm, depending on the polarisation, it reflects 66% across c and 70% along c, a contrast of 4 points.", "Between 0.5 and 5 eV, a small sphere of it in water absorbs with its most prominent peak at 4.93 eV, where its cross-section for each volume is 126 μm² per μm³ and ε is −2.5 + 3.9i. The sphere's plasmon needs ε₁ near −3.5 and a small ε₂.", "From 5.83 eV to 6.00 eV, ε₁ is negative for one polarisation and positive for another, and that is the widest of several such stretches. But to count as hyperbolic it has to be larger in size than ε₂ in both, and no such range is 0.05 eV wide. Within that stretch it comes nearest at 5.91 eV, where ε is 0.25 + 4.7i across c and −0.25 + 4.4i along c.", "The remaining notes are on the crystal's structure and ground state.", "Another structure of this formula, one built by analogy with a form of CoPt₃, in space group R-3m, lies 6 meV per atom below the crystal."]}, "run_times": {"this_property": ["r²SCAN single point with independent-particle optics (8 atoms, 1,125 k-points, 146 bands, k·p interpolation between the k-points, spin-polarised): 14 min on 4 vCPUs (Intel Xeon)."]}}